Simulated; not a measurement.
{"formula": "Sc4RhAgGa2", "space_group": "R-3m", "property": "optical response and colour of a metal", "method": {"name": "r²SCAN", "program": "dft", "known_error": "In our tests on 21 metals, its reflectance near 633 nm missed the measured one by 4 percentage points in the median, but by 19 to 28 in copper, TiN and AuAl₂, and in an earlier test by 38 in VN."}, "notes": ["The spectrum is that of independent particles, without local fields or spin–orbit coupling. The free electrons' damping isn't calculated, but taken as 0.1 eV. The transitions between bands are smeared by 0.1 eV, and their lifetimes, which would smooth peaks and dips, are left out.", "A reflectance is a flat surface's at normal incidence, and the colour is that of its mirror reflection in daylight. They and ε are means over polarisations. The film is free-standing and has that mean ε, and the sunlight is AM1.5G. The sphere is far smaller than the wavelength, and a value for a range is a mean over photon energy. The dip is the lowest clear local minimum from 390 to 750 nm, and its place is only rough.", "The lowest plasmon is taken as the first energy at which ε₁ rises through zero with an ε₂ under 2, or under 5 if that zero is sharp. The strongest peak of energy loss can lie far higher. Over 8 eV ε₁ often grazes zero, so the plasmon can be many eV wide, and another zero could have counted. Its energy hasn't been tested against measurement."], "values": {"unscreened_plasma_energy_of_free_electrons_eV": 4.07, "least_unscreened_plasma_energy_over_polarisations_eV": 3.8, "polarisation_of_plasmon_and_onset": "none, as they are those of the mean ε", "lowest_plasmon_eV": 13.2, "interband_onset_eV": null, "reflectance_percent": {"450 nm": 38, "550 nm": 41, "633 nm": 42, "650 nm": 42}, "permittivity_at_633_nm": {"ε1": 2.3, "ε2": 12}, "dip_in_reflectance": {"wavelength_nm": 460, "reflectance_percent": 38}, "interband_ε2": {"0.5 eV": 72, "0.75 eV": 27, "1 eV": 16, "1.25 eV": 13, "1.5 eV": 12, "2 eV": 12, "3 eV": 12, "5 eV": 9.6}, "colour_CIELAB": {"L*": 70, "a*": -1, "b*": 3, "C*": 3}, "sunlight_absorbed_by_an_opaque_piece_percent": 47, "daylight_through_a_10_nm_film_percent": 36, "width_of_hyperbolic_range_eV": 0.0, "absorption_of_a_small_sphere_in_water_um2_per_um3": {"400 to 700 nm": 17, "700 to 1350 nm": 9.8}, "mean_interband_ε2_from_800_to_2500_nm": 23}, "structure": {"cell": {"a": 4.717, "c": 23.06}, "sites": [["Sc", "6c", 0, 0, 0.1202], ["Sc", "6c", 0, 0, 0.3715], ["Rh", "3a", 0, 0, 0], ["Ag", "3b", 0, 0, 0.5], ["Ga", "6c", 0, 0, 0.2468]], "relaxed_in": "r²SCAN", "starting_structure": "a calculated one from the Alexandria database"}, "ground_state": {"method": "r²SCAN", "program": "dft", "energy_above_hull_meV_per_atom": 39, "magnetic_order": "none"}, "notes_on_the_results": {"notes": ["The free electrons' plasma energy is 4.07 eV (4.2 across c and 3.8 along c). The mean ε₁ first rises through zero at 1.70 eV, but with an ε₂ of 11 that is too damped to count as a plasmon. The lowest zero that is sharp, or has little loss, is the plasmon at 13.20 eV.", "Up to 8 eV, the mean ε₂ of the transitions between bands has a local peak of 13 at 4.0 eV. It is already over 1 at 0.3 eV, the lowest energy that is looked at, so no onset is given. A clear window, in which it stays under 1 just above the plasmon, is looked for only where the plasmon lies under 5 eV.", "The absorption of a small sphere of it in water has no strong, clear peak between 0.5 and 5 eV, but rises to 56 μm² per μm³ by 5 eV. The sphere's plasmon needs ε₁ near −3.5 and a small ε₂.", "From 4.01 eV to 4.10 eV, ε₁ is negative for one polarisation and positive for another, and that is the widest of several such stretches. But to count as hyperbolic it has to be larger in size than ε₂ in both, and no such range is 0.05 eV wide. Within that stretch it comes nearest at 4.04 eV, where ε is 1.6 + 13i across c and −0.06 + 12i along c."]}, "run_times": {"this_property": ["r²SCAN single point with independent-particle optics (8 atoms, 500 k-points, 123 bands, k·p interpolation between the k-points): 85 s on 4 vCPUs (AMD EPYC)."]}}